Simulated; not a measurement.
{"material": "amorphous SiO₂/largely crystalline HfO₂ with an oxide layer of 50% Sn and 50% W, at 10.9×10¹⁴ cations/cm²", "family": "thinner and thicker dipole layers between amorphous silica and largely crystalline hafnia", "design": {"dopant": "W", "codopant": "Sn", "share": 50, "cations": 12}, "added_cations_1e14_per_cm2": {"Sn": 5.44, "W": 5.44}, "method": "Learned potentials made this structure. NEP89 quenched the two films, and PET-MAD relaxed them, and then, with every mass set to 25 u, melted the middle of the stack at 5000 K, held it at 3200 K for 4.5 ps, cooled it to 1400 K in 9 ps and then to 100 K, and relaxed it. r²SCAN at 500 eV (PAW, Γ point, dipole correction) then relaxed it for up to 12 steps, towards 0.12 eV/Å. Atoms tagged 0 stayed where the potentials put them, and those tagged 2 moved as one body. The undoped stacks' and crystalline oxides' values were calculated beforehand in the DFT code, with the same PAW files. A threshold shift is the vacuum step of a blank, which is the same stack with a layer of HfO₂, less this stack's. The blank's layer has as many cations as this one. What HSE06 adds to the blank is taken from a blank with eight. No cell was tested for whether bonds still join the silica to the hafnia.", "check_against_measurements": "At this dose the method failed its check. With La, Al and Y, mean shifts from the blank were 0.37 V off, where predicting no shift gives 0.29, though the three came out in the measured order. From the stack with no layer, which wasn't the check's zero, they were 0.20 V off. The measured values were interpolated or scaled from other doses, and the other elements and quantities are unchecked at this one. No measured shift was compared for Sn. No measured shift was compared for W.", "limits": "There is no silicon channel, gate metal or fixed charge, and the layer was put at the interface by hand. The potentials have no explicit long-range electrostatics. PET-MAD's energies favour large dipoles more than r²SCAN's do, so it probably exaggerates differences between layers. The slab's free faces can set its gap. The melt's height is fixed by an assumed volume for each oxide, which the added thickness mostly repeats.", "note": "This is one small glass. Its step scatters from glass to glass by 0.6 to 1.2 V, depending on the layer, so only the mean of many is a prediction. A state's shares are as the DFT code divides it among the atoms, and another division would give other shares.", "zero_of_the_shifts": "The blank only adds HfO₂ to HfO₂, which should shift nothing, yet its vacuum step lies 0.41 ± 0.05 V from that of the stack with no layer, for an unknown cause. So the zero of these shifts is unsure by about that much, and those from the blank were mostly more negative than the measured ones.", "threshold_shift_of_all_cells_V": {"mean": -0.424, "standard_error": 0.084, "cells": 115, "mean_from_the_stack_with_no_layer": -0.031}, "left_out_of_the_mean_because": "the gap was under 0.2 eV", "r2SCAN": {"vacuum_step_hafnia_less_silica_eV": 0.28, "slab_gap_eV": 0.013, "highest_filled_state_shares": {"O": 0.85, "Si": 0.0, "Hf": 0.03, "W": 0.01, "Sn": 0.11}, "lowest_empty_state_shares": {"O": 0.87, "Si": 0.0, "Hf": 0.03, "W": 0.01, "Sn": 0.1}, "threshold_shift_V": -2.023, "largest_force_left_eV_per_angstrom": 0.118, "dopants": {"Sn": {"effective_coordination_number": 5.16, "oxygen_bond_angstrom": 2.064, "share_of_its_oxygens_on_Si": 0.1, "share_of_its_oxygens_on_Hf": 0.58}, "W": {"effective_coordination_number": 4.08, "oxygen_bond_angstrom": 1.801, "share_of_its_oxygens_on_Si": 0.12, "share_of_its_oxygens_on_Hf": 0.36}}, "Si_O_Si_bridges": 44, "oxygens_on_one_Si": 7, "O_O_bonds": 0}, "structure_from_the_learned_potentials": {"cell_angstrom": [10.5, 10.5, 32.0], "elements": "O O O O Si O O Si Si Si O O Si O O O O Si Si O O O O O Si Si O Si O O O O O Si Si Si O Si Si Si Si O O O O O O Si O O O O O O O O O O Si Si Si O O Si O O Si O O O Si O O O O O Hf O O Hf O O O O Hf O O O O O O O Hf O Hf O Hf O O Hf O O Hf Hf Hf Hf O Hf Hf O O Hf O O Hf O O O O O O Hf Hf O Hf O O O O O Hf Hf Hf O O Hf O Hf O O Hf O O O W W O O O O W Sn Sn O Sn W O O O O O O O O O O O O O Sn W O Sn O O O O W O O O O Sn O O O", "tags": "101101000001100010010001011001010111111110001101100101011110111010010001211112222122122111112211122211121112211212122121211121121212222212211222111111111111111111111111111111111111111111", "positions_angstrom": [[2.732, 7.412, 10.24], [8.428, 9.501, 7.543], [1.162, 2.575, 9.782], [3.309, 3.069, 14.42], [6.46, 1.243, 6.066], [6.344, 9.421, 12.161], [7.334, 5.438, 5.783], [0.918, 10.482, 6.58], [5.293, 10.36, 8.311], [8.407, 6.592, 6.241], [3.147, 2.494, 6.149], [2.433, 0.08, 16.967], [6.72, 8.196, 11.193], [2.041, 4.934, 6.119], [6.105, 4.55, 8.033], [6.341, 0.931, 7.658], [5.228, 0.117, 9.868], [0.314, 2.493, 8.393], [7.405, 8.448, 8.238], [1.624, 9.829, 10.408], [0.814, 1.424, 7.303], [8.409, 8.034, 5.411], [5.873, 8.886, 7.849], [4.462, 5.208, 10.179], [0.693, 5.272, 6.987], [5.062, 10.285, 12.683], [5.292, 1.303, 12.075], [3.574, 0.929, 6.194], [9.287, 2.164, 8.786], [5.306, 2.787, 9.856], [3.861, 0.274, 7.67], [3.747, 9.574, 11.949], [2.281, 0.068, 5.682], [0.441, 9.407, 9.344], [1.799, 3.102, 13.825], [0.197, 5.168, 12.366], [4.155, 5.88, 14.943], [1.201, 6.706, 9.755], [8.981, 1.149, 10.043], [8.194, 6.878, 13.534], [2.398, 8.883, 11.478], [7.872, 6.982, 7.734], [10.147, 10.115, 5.632], [5.003, 0.852, 5.396], [5.352, 7.548, 10.608], [0.122, 7.887, 9.772], [0.218, 3.897, 7.652], [5.847, 1.452, 10.58], [0.787, 2.4, 14.85], [9.927, 5.966, 6.216], [1.153, 6.205, 8.215], [7.622, 7.181, 12.034], [7.592, 0.254, 5.406], [1.648, 8.095, 12.629], [3.555, 4.084, 8.16], [7.448, 1.306, 10.444], [3.767, 6.395, 12.437], [10.129, 3.789, 11.74], [0.549, 2.512, 11.308], [6.264, 4.364, 6.401], [4.132, 6.575, 10.93], [9.613, 10.243, 9.572], [0.895, 5.757, 10.996], [4.898, 4.13, 9.073], [9.905, 1.385, 11.353], [6.743, 2.852, 5.951], [3.355, 4.049, 6.534], [1.388, 4.682, 13.405], [0.94, 9.397, 7.784], [4.732, 4.597, 5.846], [8.635, 9.6, 5.933], [7.528, 8.58, 9.84], [4.595, 9.559, 24.788], [8.892, 2.337, 20.754], [3.318, 7.822, 22.88], [5.446, 5.626, 22.382], [8.097, 10.237, 18.756], [7.364, 0.812, 26.548], [2.066, 9.557, 24.582], [0.824, 2.559, 26.171], [7.364, 7.815, 26.56], [1.443, 10.029, 20.426], [7.363, 4.308, 26.554], [4.92, 4.313, 26.597], [4.248, 9.777, 16.066], [4.92, 7.807, 26.599], [4.599, 2.561, 24.783], [0.564, 8.465, 22.543], [1.217, 2.569, 20.632], [10.122, 0.361, 18.568], [1.264, 2.507, 17.948], [3.162, 4.813, 19.947], [6.069, 2.56, 26.177], [9.842, 9.558, 24.791], [0.576, 1.091, 16.869], [8.853, 10.011, 20.725], [2.224, 2.481, 22.441], [4.922, 0.812, 26.599], [7.315, 6.068, 24.599], [6.067, 9.559, 26.18], [1.819, 6.772, 20.828], [3.942, 9.683, 20.77], [2.746, 9.848, 18.855], [0.818, 6.06, 26.173], [4.906, 1.044, 20.966], [2.276, 9.599, 22.323], [3.446, 0.79, 22.869], [3.481, 7.809, 25.068], [6.063, 6.06, 26.18], [8.123, 4.271, 22.935], [3.734, 2.638, 21.154], [8.728, 7.811, 25.082], [7.709, 1.73, 18.382], [7.313, 9.561, 24.595], [7.308, 6.067, 22.319], [4.598, 6.061, 24.78], [10.176, 4.313, 26.601], [4.552, 9.202, 18.051], [2.117, 7.812, 26.546], [8.75, 0.817, 23.041], [9.844, 6.063, 24.787], [3.622, 6.01, 21.9], [7.707, 9.58, 22.395], [4.9, 1.421, 16.285], [3.484, 4.31, 25.065], [6.309, 0.688, 22.406], [2.968, 4.362, 22.935], [2.07, 2.562, 24.582], [8.549, 7.726, 22.911], [2.117, 4.306, 26.539], [5.571, 8.556, 19.825], [3.486, 0.81, 25.066], [8.732, 4.312, 25.08], [10.177, 0.811, 26.6], [9.846, 2.563, 24.787], [0.822, 9.557, 26.172], [7.916, 9.747, 16.718], [8.734, 0.811, 25.077], [2.117, 0.807, 26.536], [8.358, 0.484, 13.901], [2.709, 2.954, 19.26], [2.068, 6.066, 24.586], [10.175, 7.808, 26.604], [7.319, 2.565, 24.593], [0.324, 5.876, 16.563], [0.184, 7.041, 21.483], [0.122, 9.883, 15.499], [6.318, 0.005, 19.773], [4.926, 10.374, 14.236], [7.056, 6.178, 14.41], [7.486, 3.265, 19.277], [9.017, 2.812, 14.708], [2.789, 7.057, 14.068], [3.037, 8.635, 15.136], [7.645, 2.384, 22.418], [4.436, 3.077, 15.931], [10.341, 5.543, 22.25], [1.119, 6.652, 15.161], [8.793, 4.4, 18.638], [2.114, 8.022, 18.356], [9.938, 4.486, 15.994], [9.633, 7.24, 20.037], [9.206, 1.388, 16.135], [4.373, 7.011, 20.16], [9.67, 6.977, 17.351], [7.379, 5.586, 20.382], [7.358, 8.256, 18.878], [3.734, 1.232, 19.13], [6.429, 8.239, 21.622], [3.074, 6.378, 18.735], [5.727, 6.365, 15.962], [1.548, 5.326, 17.727], [8.235, 6.404, 18.77], [6.403, 2.802, 20.851], [5.639, 8.124, 15.76], [7.135, 6.117, 17.085], [5.861, 4.081, 15.7], [8.878, 9.91, 15.185], [0.918, 0.834, 22.5], [4.594, 6.294, 17.42], [3.563, 3.639, 17.329], [9.559, 5.994, 13.135], [10.402, 0.932, 20.7], [6.07, 3.799, 18.464], [1.758, 2.335, 12.36], [8.68, 8.236, 14.308]]}, "structure_after_r2SCAN": {"cell_angstrom": [10.5, 10.5, 32.0], "elements": "O O O O Si O O Si Si Si O O Si O O O O Si Si O O O O O Si Si O Si O O O O O Si Si Si O Si Si Si Si O O O O O O Si O O O O O O O O O O Si Si Si O O Si O O Si O O O Si O O O O O Hf O O Hf O O O O Hf O O O O O O O Hf O Hf O Hf O O Hf O O Hf Hf Hf Hf O Hf Hf O O Hf O O Hf O O O O O O Hf Hf O Hf O O O O O Hf Hf Hf O O Hf O Hf O O Hf O O O W W O O O O W Sn Sn O Sn W O O O O O O O O O O O O O Sn W O Sn O O O O W O O O O Sn O O O", "tags": "101101000001100010010001011001010111111110001101100101011110111010010001211112222122122111112211122211121112211212122121211121121212222212211222111111111111111111111111111111111111111111", "positions_angstrom": [[2.779, 7.446, 10.204], [8.428, 9.501, 7.543], [1.18, 2.578, 9.766], [3.416, 3.084, 14.372], [6.46, 1.243, 6.066], [6.398, 9.437, 12.131], [7.334, 5.438, 5.783], [0.918, 10.482, 6.58], [5.293, 10.36, 8.311], [8.407, 6.592, 6.241], [3.147, 2.494, 6.149], [2.597, 0.144, 16.946], [6.768, 8.202, 11.178], [2.041, 4.934, 6.119], [6.105, 4.55, 8.033], [6.341, 0.931, 7.658], [5.243, 0.13, 9.863], [0.314, 2.493, 8.393], [7.405, 8.448, 8.238], [1.667, 9.857, 10.39], [0.814, 1.424, 7.303], [8.409, 8.034, 5.411], [5.873, 8.886, 7.849], [4.478, 5.228, 10.157], [0.693, 5.272, 6.987], [5.126, 10.31, 12.653], [5.332, 1.331, 12.064], [3.574, 0.929, 6.194], [9.287, 2.164, 8.786], [5.318, 2.792, 9.845], [3.861, 0.274, 7.67], [3.796, 9.606, 11.948], [2.281, 0.068, 5.682], [0.468, 9.416, 9.353], [1.914, 3.116, 13.762], [0.29, 5.182, 12.347], [4.306, 5.982, 14.881], [1.25, 6.724, 9.746], [9.002, 1.151, 10.048], [8.307, 6.922, 13.485], [2.443, 8.927, 11.468], [7.872, 6.982, 7.734], [10.147, 10.115, 5.632], [5.003, 0.852, 5.396], [5.399, 7.561, 10.592], [0.164, 7.897, 9.793], [0.218, 3.897, 7.652], [5.872, 1.464, 10.565], [0.89, 2.406, 14.783], [9.927, 5.966, 6.216], [1.153, 6.205, 8.215], [7.693, 7.191, 11.998], [7.592, 0.254, 5.406], [1.706, 8.123, 12.611], [3.555, 4.084, 8.16], [7.469, 1.304, 10.44], [3.796, 6.417, 12.398], [10.191, 3.8, 11.755], [0.592, 2.517, 11.298], [6.264, 4.364, 6.401], [4.165, 6.601, 10.896], [9.641, 10.25, 9.575], [0.986, 5.746, 10.972], [4.898, 4.13, 9.073], [9.937, 1.405, 11.348], [6.743, 2.852, 5.951], [3.355, 4.049, 6.534], [1.484, 4.681, 13.372], [0.94, 9.397, 7.784], [4.732, 4.597, 5.846], [8.635, 9.6, 5.933], [7.565, 8.602, 9.827], [4.907, 9.585, 24.706], [9.165, 2.442, 20.73], [3.611, 7.86, 22.803], [5.697, 5.681, 22.263], [8.302, 10.319, 18.698], [7.676, 0.839, 26.466], [2.378, 9.583, 24.5], [1.136, 2.585, 26.088], [7.676, 7.841, 26.478], [1.638, 10.075, 20.41], [7.676, 4.334, 26.472], [5.233, 4.339, 26.515], [4.399, 9.809, 16.022], [5.232, 7.833, 26.517], [4.912, 2.587, 24.701], [0.821, 8.498, 22.514], [1.439, 2.581, 20.583], [10.35, 0.395, 18.527], [1.425, 2.595, 17.848], [3.296, 4.882, 19.884], [6.381, 2.586, 26.095], [10.154, 9.585, 24.709], [0.755, 1.132, 16.839], [9.052, 10.069, 20.651], [2.468, 2.503, 22.384], [5.234, 0.838, 26.517], [7.627, 6.094, 24.517], [6.38, 9.585, 26.098], [2.039, 6.889, 20.757], [4.162, 9.736, 20.704], [2.923, 9.913, 18.829], [1.131, 6.086, 26.091], [5.148, 1.098, 20.932], [2.535, 9.6, 22.277], [3.706, 0.84, 22.774], [3.793, 7.836, 24.986], [6.376, 6.086, 26.098], [8.382, 4.301, 22.862], [3.962, 2.733, 21.074], [9.04, 7.837, 25.0], [7.953, 1.827, 18.409], [7.626, 9.587, 24.513], [7.579, 6.086, 22.274], [4.91, 6.088, 24.698], [10.488, 4.339, 26.519], [4.714, 9.266, 18.022], [2.429, 7.839, 26.464], [9.022, 0.842, 22.94], [10.156, 6.089, 24.705], [3.875, 6.084, 21.783], [7.933, 9.598, 22.338], [5.077, 1.464, 16.229], [3.796, 4.337, 24.983], [6.556, 0.738, 22.357], [3.221, 4.412, 22.845], [2.383, 2.588, 24.5], [8.833, 7.755, 22.799], [2.429, 4.333, 26.457], [5.773, 8.619, 19.768], [3.798, 0.836, 24.983], [9.044, 4.338, 24.998], [10.489, 0.837, 26.518], [10.159, 2.589, 24.705], [1.134, 9.583, 26.09], [8.086, 9.778, 16.655], [9.046, 0.837, 24.995], [2.429, 0.834, 26.454], [8.524, 0.612, 13.879], [2.856, 3.046, 19.166], [2.38, 6.092, 24.504], [10.487, 7.834, 26.522], [7.631, 2.592, 24.511], [0.436, 5.876, 16.49], [0.382, 7.123, 21.404], [0.264, 9.925, 15.426], [6.511, 0.078, 19.705], [5.057, 10.407, 14.207], [7.202, 6.225, 14.396], [7.718, 3.4, 19.249], [9.204, 2.777, 14.69], [2.906, 7.135, 14.04], [3.135, 8.724, 15.088], [7.898, 2.418, 22.365], [4.592, 3.109, 15.854], [10.535, 5.599, 22.112], [1.252, 6.662, 15.113], [9.032, 4.5, 18.523], [2.285, 8.098, 18.29], [10.036, 4.496, 15.872], [9.852, 7.335, 19.937], [9.35, 1.417, 16.142], [4.584, 7.052, 20.054], [9.819, 7.04, 17.234], [7.664, 5.548, 20.331], [7.557, 8.323, 18.826], [3.882, 1.316, 19.12], [6.654, 8.286, 21.555], [3.217, 6.444, 18.67], [5.868, 6.422, 15.924], [1.676, 5.384, 17.666], [8.431, 6.482, 18.71], [6.644, 2.843, 20.811], [5.776, 8.187, 15.741], [7.261, 6.206, 17.072], [6.002, 4.13, 15.63], [9.026, 9.951, 15.122], [1.157, 0.874, 22.476], [4.717, 6.305, 17.363], [3.752, 3.681, 17.267], [9.668, 6.04, 13.101], [10.598, 0.966, 20.698], [6.302, 3.905, 18.435], [1.83, 2.334, 12.315], [8.791, 8.318, 14.2]]}, "run_times": ["melt and quench of 2 cells with the learned potential PET-MAD, 64 runs (186 atoms): 2,515 to 9,291 s each on 4 vCPUs (AMD EPYC, Intel Xeon).", "r²SCAN relaxation, 127 runs (186 atoms): 167 to 864 s each on 16 vCPUs (AMD EPYC, Intel Xeon).", "HSE06 single point, 4 runs (186 atoms): 613 to 890 s each on 16 vCPUs (AMD EPYC)."]}